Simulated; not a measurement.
{"formula": "Bi4SnS7", "space_group": "P-3m1", "property": "phonon spectrum", "method": {"name": "harmonic phonons by finite displacements in r²SCAN+rVV10", "program": "The DFT code for the forces and phonopy 4.13 for the interpolation, with our own scripts for the force constants and sums", "known_error": "In our tests of r²SCAN on insulators without moments, the highest optical frequency at Γ, without any longitudinal shift, was typically 1.3% from the measured one (91 crystals) and the entropy at 298 K 1.2% (62), with nine in ten within about 6 and 4%, but one soft polar mode was 30% too low."}, "notes": ["The force constants are from frozen waves at 4 distinct wavevectors, on a superlattice that is at least 8 Å across.", "The LO–TO splitting is from Born charges and ε∞ found by perturbation theory with r²SCAN.", "The sums over the modes are given whether or not the crystal survives to each temperature, and leave out anharmonicity and thermal expansion.", "An instability between the calculated wavevectors could be missed, as could a weak one to a uniform strain.", "The Debye temperature is that of a Debye spectrum with the same mean frequency, and can lie far from the usual one, which rests on the sound waves.", "The dispersion's lines are in the reciprocal axes of the conventional cell, and run from Γ up to the wave that doubles the primitive cell. A point with * is interpolated, which is least sure for the lowest branches, and can make a real mode imaginary. At ζ = 0 the longitudinal modes have their shift for that direction. On a superlattice under 10 Å across, a low mode with * can be off by half or more, as one was in our test of HfVGe. Here the interpolation may well make the lowest modes too soft.", "The vibrations are calculated without spin–orbit coupling, which can shift them with such heavy atoms.", "The remaining notes are on the crystal's structure and ground state.", "The ground state's two gaps alone don't show whether spin–orbit coupling has inverted the bands.", "Without spin–orbit coupling, the gap in r²SCAN+rVV10 of a compound of Pb, Bi or Po can be far wider than the real one, as it is in PbTe and Bi₂Te₃.", "With spin–orbit coupling a gap in r²SCAN+rVV10 is usually too narrow, unless the bands are inverted, so it needn't be nearer the real one than the gap without."], "caution": "Some of these results are doubtful; see the notes after them.", "values": {"has_imaginary_modes": false, "highest_frequency_cm-1": 266, "optical_frequencies_at_gamma_cm-1": [16, 16, 27, 30, 30, 41, 41, 53, 53, 56, 81, 85, 85, 113, 113, 118, 160, 160, 205, 205, 212, 212, 214, 217, 217, 223, 223, 244, 255, 257, 260, 262, 266], "frequencies_at_zone_boundary_cm-1": {"A": [11, 11, 12, 12, 17, 19, 31, 31, 41, 41, 53, 53, 58, 81, 87, 87, 111, 111, 118, 161, 161, 204, 204, 214, 214, 216, 216, 223, 223, 244, 246, 256, 259, 262, 264, 265], "M": [28, 48, 49, 52, 54, 54, 54, 57, 59, 64, 79, 83, 95, 96, 108, 113, 120, 122, 126, 140, 149, 181, 184, 189, 197, 205, 210, 212, 216, 219, 226, 227, 243, 247, 250, 256], "L": [28, 48, 49, 52, 54, 54, 54, 57, 59, 64, 79, 82, 96, 96, 108, 113, 118, 122, 126, 140, 151, 181, 182, 189, 200, 205, 209, 210, 217, 222, 225, 227, 242, 248, 249, 256]}, "dispersion_cm-1": {"(ζ, 0, 0)": {"ζ = 0": [0, 0, 0, 16, 16, 27, 30, 30, 41, 41, 53, 54, 56, 81, 85, 108, 113, 118, 160, 160, 201, 205, 205, 212, 214, 217, 217, 222, 223, 244, 255, 257, 258, 260, 262, 266], "ζ = 1/4*": [38, 43, 45, 46, 47, 48, 49, 56, 59, 72, 74, 78, 89, 94, 105, 146, 157, 160, 171, 184, 185, 186, 188, 195, 199, 199, 203, 216, 224, 225, 237, 237, 244, 247, 258, 260], "ζ = 1/2": [28, 48, 49, 52, 54, 54, 54, 57, 59, 64, 79, 83, 95, 96, 108, 113, 120, 122, 126, 140, 149, 181, 184, 189, 197, 205, 210, 212, 216, 219, 226, 227, 243, 247, 250, 256]}, "(ζ, ζ, 0)": {"ζ = 0": [0, 0, 0, 16, 16, 27, 30, 30, 41, 41, 53, 54, 56, 81, 85, 108, 113, 118, 160, 160, 201, 205, 205, 212, 214, 217, 217, 222, 223, 244, 255, 257, 258, 260, 262, 266], "ζ = 1/3*": [45, 48, 48, 51, 51, 62, 63, 67, 67, 86, 86, 89, 103, 103, 103, 159, 162, 162, 168, 168, 171, 171, 174, 178, 194, 194, 197, 197, 201, 202, 207, 207, 225, 225, 227, 227], "ζ = 1/2": [28, 48, 49, 52, 54, 54, 54, 57, 59, 64, 79, 83, 95, 96, 108, 113, 120, 122, 126, 140, 149, 181, 184, 189, 197, 205, 210, 212, 216, 219, 226, 227, 243, 247, 250, 256]}, "(0, 0, ζ)": {"ζ = 0": [0, 0, 0, 16, 16, 27, 30, 30, 41, 41, 53, 53, 56, 81, 85, 85, 113, 113, 118, 160, 160, 205, 205, 212, 212, 217, 217, 223, 223, 244, 246, 255, 260, 260, 264, 266], "ζ = 1/4*": [6, 6, 9, 15, 15, 24, 31, 31, 41, 41, 53, 53, 57, 81, 86, 86, 112, 112, 118, 161, 161, 204, 204, 213, 213, 217, 217, 223, 223, 244, 246, 255, 259, 261, 264, 266], "ζ = 1/2": [11, 11, 12, 12, 17, 19, 31, 31, 41, 41, 53, 53, 58, 81, 87, 87, 111, 111, 118, 161, 161, 204, 204, 214, 214, 216, 216, 223, 223, 244, 246, 256, 259, 262, 264, 265]}}, "density_of_states": {"bin_width_cm-1": 20, "percent_of_modes": [0, 3, 20, 7, 7, 5, 3, 7, 6, 14, 9, 11, 8, 1]}, "mean_frequency_cm-1": 143, "mean_frequency_by_element_cm-1": {"Bi": 75, "Sn": 80, "S": 191}, "debye_temperature_of_the_mean_frequency_K": 274, "widest_gap_cm-1": 0, "zero_point_energy_meV_per_atom": 26.6, "vibrational_free_energy_meV_per_atom": {"50 K": 25, "100 K": 20, "200 K": -5, "298 K": -40, "600 K": -192, "1000 K": -453}, "vibrational_entropy_J_per_K_mol_atoms": {"50 K": 6.5, "100 K": 15.8, "200 K": 29.8, "298 K": 39.1, "600 K": 56.1, "1000 K": 68.7}, "isochoric_heat_capacity_J_per_K_mol_atoms": {"50 K": 9.7, "100 K": 17.3, "200 K": 22.4, "298 K": 23.8, "600 K": 24.6, "1000 K": 24.8}, "isochoric_specific_heat_at_298_K_J_per_g_K": 0.242, "mean_on_site_force_constant_N_per_m": {"Bi": 96, "Sn": 54, "S": 73}, "rms_displacement_along_one_axis_at_298_K_Å": null, "rms_displacement_along_one_axis_at_0_K_Å": null, "rms_displacement_by_axis_at_298_K_Å": null}, "structure": {"cell": {"a": 4.027, "c": 22.076}, "sites": [["Bi", "2d", "1/3", "2/3", 0.1619], ["Bi", "2d", "1/3", "2/3", 0.4158], ["Sn", "1a", 0, 0, 0], ["S", "1b", 0, 0, 0.5], ["S", "2c", 0, 0, 0.2261], ["S", "2d", "1/3", "2/3", 0.6489], ["S", "2d", "1/3", "2/3", 0.9234]], "relaxed_in": "r²SCAN+rVV10", "starting_structure": "a calculated one, made by putting other elements into a structure from the Materials Project or the Crystallography Open Database and relaxing it with the learned potential PET-OMat"}, "ground_state": {"method": "r²SCAN+rVV10", "program": "dft", "energy_above_hull_meV_per_atom": 42, "magnetic_order": "none"}, "notes_on_the_results": {"notes": ["No mode is imaginary at the wavevectors that were calculated. Between them the interpolation dips to 4i cm⁻¹ in a few modes, which is probably its own error.", "The optical frequencies at Γ are without the shift of the longitudinal modes, which takes none above the highest.", "The zone's boundary is listed only where a wave doubles the cell. The softest mode there has 64% of its kinetic energy on Bi, 20% on Sn and 16% on S, and moves the atoms mostly perpendicular to c.", "The spectrum has no gap wider than 6 cm⁻¹.", "The displacements are unsettled and may be far off, and the sums at 50 to 200 K are less sure than the rest, since they rest on the longest waves, which the interpolation makes too soft.", "The remaining notes are on the crystal's structure and ground state.", "Another structure of this formula, one built by analogy with a form of SnSb₄S₇, in space group P2_1/m, lies 16 meV per atom below the crystal."]}, "run_times": {"this_property": ["r²SCAN+rVV10 single point (12 atoms, 200 k-points): 22 s on 4 vCPUs (AMD EPYC).", "r²SCAN+rVV10 single point, 46 runs: from 16 s (12 atoms, 200 k-points) to 51 s (24 atoms, 100 k-points) on 16 vCPUs (AMD EPYC), summing to 26 min.", "r²SCAN DFPT permittivity and Born charges with their ground state (12 atoms, 144 k-points, further k-points of its own for the field's response): 4 s on one H100 GPU.", "phonopy, phonon spectrum and thermal properties from given force constants (12 atoms): 3 s on 4 vCPUs (AMD EPYC).", "phonopy, phonon density of states from given force constants (12 atoms): 2 s on 4 vCPUs (AMD EPYC).", "phonopy, phonon dispersion from given force constants (12 atoms): 2 s on 4 vCPUs (AMD EPYC).", "Together these used 7.1 vCPU-hours and 4 s of an H100."]}}